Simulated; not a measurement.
{"formula": "Hf7Bi", "space_group": "I4/mmm", "property": "relaxed structure and formation energy", "method": {"name": "r²SCAN", "program": "our DFT code", "known_error": "On alloys and other crystals with few anions or none in our tests, it missed measured formation enthalpies by 0.05 eV per atom and volumes by 1.5% on average. Its competing phases and elements may have used any of our builds. Put on one zero, their energies agreed within 0.13 meV per atom in nine of ten, but about one magnetic run in fifty ended in another state."}, "notes": ["A learned potential took the relaxation's first steps, and DFT finished it. No distortion of lower symmetry was looked for, except any that an order of spins or orbitals brings, so the crystal may be unstable against one.", "The values with spin–orbit coupling rest on a further run, with no atom moved. All the others leave it out. In our tests on six compounds, our DFT code and VASP differed by 0.01 eV per atom on average in the coupling's effect on the formation energy.", "The hull is built from a list of measured and predicted phases of these elements, in the same method. Most of those were relaxed by a learned potential and then loosely by DFT, which in a few left the potential's cell as it was.", "In our tests the cohesive energies of 22 transition metals missed by 0.4 eV per atom on average, and a compound carries its elements' errors in proportion.", "Without spin–orbit coupling, which lowers free atoms of Tl, Pb, Bi and Po, the cohesive energy is too high.", "The states at the Fermi level are averaged over about 0.1 eV.", "A label such as Hf1 counts that element's sites, in the structure's order.", "The formation energy is relative to hcp Hf and rhombohedral Bi.", "Our list of phases has no other structure of this formula, so none was compared."], "structure": {"cell": {"a": 4.392, "c": 18.742}, "sites": [["Hf", "2a", 0, 0, 0], ["Hf", "4e", 0, 0, 0.2524], ["Hf", "8g", 0, 0.5, 0.13], ["Bi", "2b", 0, 0, 0.5]], "relaxed_in": "r²SCAN", "before_relaxation": {"source": "a calculated one from the Alexandria database", "space_group": "I4/mmm", "cell": {"a": 4.411, "c": 18.699}, "sites": [["Hf", "2a", 0, 0, 0], ["Hf", "4e", 0, 0, 0.2516], ["Hf", "8g", 0, 0.5, 0.1306], ["Bi", "2b", 0, 0, 0.5]]}}, "values": {"formation_energy_eV_per_atom": -0.023, "energy_above_hull_meV_per_atom": 57, "cohesive_energy_eV_per_atom": 5.87, "band_gap_eV": 0.0, "states_at_fermi_level_per_eV_per_atom": 0.92, "unenhanced_sommerfeld_coefficient_mJ_per_K2_per_mol_of_atoms": 2.17, "density_g_per_cm3": 13.4, "volume_Å3_per_atom": 22.6, "magnetic_order": "none", "formation_energy_with_spin_orbit_eV_per_atom": -0.009, "band_gap_with_spin_orbit_eV": 0.0, "states_at_fermi_level_with_spin_orbit_per_eV_per_atom": 0.92, "dimensions_of_bonding": 3, "is_polar": false, "nearest_neighbours_Å": {"Hf–Bi": 3.11, "Hf–Hf": 3.11}, "neighbours": {"Hf1": "4 Bi at 3.11 Å and 8 Hf at 3.28 Å [cuboctahedron]", "Hf2": "12 Hf (8 at 3.11 and 4 at 3.18 Å) [cuboctahedron]", "Hf3": "10 Hf (6 at 3.11, 2 at 3.18 and 2 at 3.28 Å) and 2 Bi at 3.28 Å [cuboctahedron]", "Bi": "12 Hf (4 at 3.11 and 8 at 3.28 Å) [cuboctahedron]"}, "lowest_mixture_of_other_formulas": [{"formula": "Hf", "share_of_atoms": 0.625}, {"formula": "Hf2Bi", "space_group": "C2/m", "share_of_atoms": 0.375, "formation_energy_eV_per_atom": -0.212, "structure_is_from": "the Materials Project"}], "energy_above_that_mixture_meV_per_atom": 57}, "notes_on_the_results": {"notes": ["No lower state came from starting with parallel or opposed spins."]}, "run_times": {"relaxation_and_ground_state": ["The learned potential PET-MAD, first guess at the structure, which DFT may not use (8 atoms): 8 s on 4 vCPUs (AMD EPYC).", "Our DFT code, r²SCAN single point, 14 runs: from 17 s (8 atoms, 200 k-points, light settings) to 87 s (8 atoms, 243 k-points, spin-polarised, light settings) on 4 vCPUs (Intel Xeon), summing to 9.2 min.", "Our DFT code, r²SCAN single point, 2 runs (16 atoms, 100 k-points, spin-polarised, light settings): 24 to 42 s each on 16 vCPUs (Intel Xeon).", "Our DFT code, r²SCAN relaxation (8 atoms, 243 k-points, 6 steps): 42 s on 4 vCPUs (Intel Xeon).", "Our DFT code, r²SCAN single point with band energies (8 atoms, 243 k-points, bands at 127 k-points): 32 s on 4 vCPUs (Intel Xeon).", "Our DFT code, r²SCAN single point with density of states (8 atoms, 147 k-points, 1,176-point k-mesh for the density of states): 41 s on 4 vCPUs (Intel Xeon).", "Our DFT code, r²SCAN+SOC single point with density of states (8 atoms, 147 k-points, 1,176-point k-mesh for the density of states): 57 s on 16 vCPUs (Intel Xeon).", "Together these used 78 vCPU-minutes."]}}